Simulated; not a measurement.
{"formula": "CsLuFeO3", "space_group": "Cmcm", "property": "Bader charges", "method": {"name": "r²SCAN+U (U = 2.5 eV on Fe), with Bader's analysis of the density", "program": "our DFT code", "known_error": "In our tests on over 100 crystals, our DFT code's and VASP's mean charges of an element differed by 0.01 e in the median, and by about 0.3 e at most, in perchlorates, where our DFT code's match a calculation with all the electrons."}, "notes": ["A Bader charge is not an oxidation state: in a salt it's usually smaller, and in an alloy it also counts how the atoms share the space.", "Our own script averages the atoms' charges, and gives any maximum of the density on a bond between two like atoms of a non-metal or metalloid to those atoms.", "The remaining notes are on the crystal's structure and ground state.", "In our tests on oxides, the gap in r²SCAN with a U missed measured ones by 0.5 eV on average, and was about as often too wide as too narrow.", "r²SCAN+U can choose the wrong magnetic order, or give one to a crystal that really has none."], "caution": "The crystal's structure or ground state is in some doubt; see the notes after the results.", "structure": {"cell": {"a": 3.516, "b": 13.501, "c": 8.985}, "sites": [["Cs", "4c", 0, 0.2708, 0.25], ["Lu", "4a", 0, 0, 0], ["Fe", "4c", 0, 0.5398, 0.25], ["O", "4c", 0, 0.9632, 0.25], ["O", "8f", 0, 0.4001, 0.5511]], "relaxed_in": "r²SCAN+U (U = 2.5 eV on Fe)", "starting_structure": "a calculated one from the Open Quantum Materials Database"}, "values": {"mean_charges_e": {"Cs": 0.84, "Lu": 2.13, "Fe": 1.26, "O": -1.41}, "mean_basin_volumes_Å3": {"Cs": 33.9, "Lu": 12.3, "Fe": 10.9, "O": 16.5}}, "ground_state": {"method": "r²SCAN+U", "program": "our DFT code", "energy_above_hull_meV_per_atom": 180, "magnetic_order": "antiferromagnetic"}, "notes_on_the_results": {"notes": ["The remaining notes are on the crystal's structure and ground state.", "Started from a learned potential's guess instead, DFT relaxes the crystal into another form, with space group Cmcm and 18.13 Å³ per atom, which is 61 meV per atom lower, and which the energy above the hull doesn't count."]}, "run_times": {"this_property": ["Our DFT code, r²SCAN+U single point with Bader charges (24 atoms, 108 k-points, spin-polarised): 50 s on 16 vCPUs (Intel Xeon)."]}}